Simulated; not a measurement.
{"formula": "Ca2Cu5Au5", "space_group": "Pmmm", "property": "optical response and colour of a metal", "method": {"name": "r²SCAN", "program": "dft", "known_error": "In our tests on 21 metals, its reflectance near 633 nm missed the measured one by 4 percentage points in the median, but by 19 to 28 in copper, TiN and AuAl₂, and in an earlier test by 38 in VN."}, "notes": ["The spectrum is that of independent particles, without local fields or spin–orbit coupling. The free electrons' damping isn't calculated, but taken as 0.1 eV. The transitions between bands are smeared by 0.1 eV, and their lifetimes, which would smooth peaks and dips, are left out.", "A reflectance is a flat surface's at normal incidence, and the colour is that of its mirror reflection in daylight. They and ε are means over polarisations. The film is free-standing and has that mean ε, and the sunlight is AM1.5G. The sphere is far smaller than the wavelength, and a value for a range is a mean over photon energy.", "r²SCAN puts the filled d bands of Cu and Au too high, so any transitions from them begin too low, in a true metal by some tenths of an eV.", "The lowest plasmon is taken as the first energy at which ε₁ rises through zero with an ε₂ under 2, or under 5 if that zero is sharp."], "values": {"unscreened_plasma_energy_of_free_electrons_eV": 5.93, "least_unscreened_plasma_energy_over_polarisations_eV": 4.83, "polarisation_of_plasmon_and_onset": "along a", "lowest_plasmon_eV": null, "interband_onset_eV": null, "reflectance_percent": {"450 nm": 52, "550 nm": 61, "633 nm": 69, "650 nm": 71}, "permittivity_at_633_nm": {"ε1": -9.9, "ε2": 10}, "interband_ε2": {"0.5 eV": 58, "0.75 eV": 25, "1 eV": 17, "1.25 eV": 18, "1.5 eV": 16, "2 eV": 9.3, "3 eV": 7.3, "5 eV": 4.0}, "plasmonic_quality_−ε1/ε2_at_633_nm": 0.99, "colour_CIELAB": {"L*": 83, "a*": 2, "b*": 8, "C*": 8}, "sunlight_absorbed_by_an_opaque_piece_percent": 30, "daylight_through_a_10_nm_film_percent": 39, "width_of_hyperbolic_range_eV": 0.0, "absorption_of_a_small_sphere_in_water_um2_per_um3": {"400 to 700 nm": 27, "700 to 1350 nm": 4.1}, "mean_interband_ε2_from_800_to_2500_nm": 23}, "structure": {"cell": {"a": 4.351, "b": 5.177, "c": 9.354}, "sites": [["Ca", "1a", 0, 0, 0], ["Ca", "1g", 0, 0.5, 0.5], ["Cu", "1d", 0.5, 0, 0.5], ["Cu", "4v", 0.5, 0.2489, 0.2598], ["Au", "1f", 0.5, 0.5, 0], ["Au", "2q", 0, 0, 0.3352], ["Au", "2r", 0, 0.5, 0.1834]], "relaxed_in": "r²SCAN", "starting_structure": "a calculated one from the Alexandria database"}, "ground_state": {"method": "r²SCAN", "program": "dft", "energy_above_hull_meV_per_atom": 28, "magnetic_order": "none"}, "notes_on_the_results": {"notes": ["The free electrons' plasma energy is 5.93 eV (7.6 along a, 4.8 along b and 5.0 along c). The plasmon is given for light polarised along a, where the crystal conducts best. That polarisation's ε₁ first rises through zero at 7.23 eV, but with an ε₂ of 2.1 that is too damped to count as a plasmon. With such a loss a zero counts only if its width is under a fifth of its energy, and this one's width is 3.14 eV. That polarisation has no plasmon up to 23 eV.", "For light polarised along a, the ε₂ of the transitions between bands is already over 1 at 0.3 eV, the lowest energy that is looked at, so no onset is given.", "At 633 nm, depending on the polarisation, it reflects 75% along a, 67% along b and 65% along c, a contrast of 10 points.", "The absorption of a small sphere of it in water has no strong, clear peak between 0.5 and 5 eV, but rises to 88 μm² per μm³ by 5 eV. The sphere's plasmon needs ε₁ near −3.5 and a small ε₂.", "From 4.98 eV to 6.73 eV, ε₁ is negative for one polarisation and positive for another, and that is the widest of several such stretches. But to count as hyperbolic it has to be larger in size than ε₂ in both, and no such range is 0.05 eV wide. Within that stretch it comes nearest at 5.32 eV, where ε is −1.1 + 3.0i along a, 0.83 + 4.4i along b and 0.04 + 4.6i along c."]}, "run_times": {"this_property": ["r²SCAN single point with independent-particle optics (12 atoms, 280 k-points, 140-point k-mesh for the optics, 181 bands, k·p interpolation between the k-points): 1.9 min on 4 vCPUs (AMD EPYC)."]}}